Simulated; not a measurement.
{"formula": "C14H18Cu2N2O14", "space_group": "P-1", "property": "surface energy and band edges", "of": {"face": "(0 1 -1)", "termination": "H (out of HO), with HO at 0.92 Å, 2 H at 1.19 Å, 2 H at 1.35 Å, O (out of HO) at 1.55 Å and H at 1.66 Å beneath it as cut"}, "method": {"name": "r²SCAN+rVV10 on a slab, with HSE06 for the band edges that are marked so", "program": "dft", "known_error": "Magnets with a gap are untested, and on ten faces of other crystals ionisation energies were on average 0.8 eV too low in r²SCAN and 0.4 eV off in HSE06, and up to 1.7 and 1.1 too low."}, "notes": ["The slab was started in the crystal's magnetic order, and no other was tried at the face.", "Layers, chains or molecules can stay where the learned potential left them, with forces under the limit, so the outer atoms' moves are unsure.", "The moments are sizes, for each element's outermost atoms, however deep those lie. Each is within a sphere whose radius is about 0.4 of its atom's shortest bond, so a change in that bond at the face changes the value by that alone.", "The cut isn't flat, but goes round some atoms.", "The cut breaks only hydrogen bonds, 4.3 H···O (1.59 to 1.86 Å) per nm², for the two new faces together.", "The slab's atoms weren't shaken in DFT, so any distortion that orders the orbitals at the face may have been missed. In our tests with a U on six faces whose ions have a choice of orbitals, shaking lowered two surface energies, by 12 and 23%.", "The slab is bare and stoichiometric. A learned potential (PET-OMat) chose its cut and starting positions, from which r²SCAN+rVV10 relaxed it, with its middle held. A reconstruction may have been missed.", "The remaining notes are on the crystal's structure and ground state.", "r²SCAN binds monovalent Cu in oxides too weakly against divalent Cu and the metal, by about 0.1 eV for each Cu atom in our test against measurement. So it makes Cu₂O unstable against CuO and Cu, though the real one is stable.", "Without a U, the gap in r²SCAN+rVV10 of a compound with moments on an open d shell can be several times too narrow.", "r²SCAN+rVV10 can choose the wrong magnetic order, or give one to a crystal that really has none."], "caution": "Some of these results are doubtful; see the notes after them.", "values": {"surface_energy_J_per_m2": 0.23, "cleavage_energy_meV_per_A2": 28.8, "ionisation_energy_eV": 5.81, "electron_affinity_eV": 4.35, "ionisation_energy_hse06_eV": 7.11, "electron_affinity_hse06_eV": 3.39, "gap_at_face_eV": 1.47, "tensile_surface_stress_averaged_over_directions_N_per_m": 0.2, "outer_atoms_move_out_from_slab_middle_A": {"H": -0.1}, "moment_within_spheres_of_topmost_atoms_μB": {"Cu": 0.68}, "their_moment_within_spheres_in_the_crystal_μB": {"Cu": 0.68}}, "structure": {"cell": {"a": 7.175, "b": 8.08, "c": 9.041, "alpha": 72.38, "beta": 78.34, "gamma": 66.54}, "sites": [["N", "2i", 0.0986, 0.0697, 0.0668], ["H", "2i", -0.005, 0.3162, 0.8967], ["H", "2i", 0.1833, 0.8143, 0.2277], ["H", "2i", 0.164, 0.4936, 0.4839], ["H", "2i", 0.173, -0.0031, 0.6091], ["H", "2i", 0.2398, 0.156, 0.4986], ["H", "2i", 0.2846, 0.3826, 0.9181], ["H", "2i", 0.4729, 0.2929, 0.0271], ["H", "2i", 0.4353, 0.0739, 0.6952], ["H", "2i", 0.4765, 0.146, 0.8247], ["Cu", "2i", 0.2159, 0.1738, 0.1781], ["C", "2i", 0.0032, 0.8248, 0.0577], ["C", "2i", 0.1021, 0.8958, 0.1253], ["C", "2i", 0.1468, 0.6521, 0.7054], ["C", "2i", 0.3113, 0.4967, 0.4916], ["C", "2i", 0.3329, 0.5757, 0.6008], ["C", "2i", 0.4497, 0.3382, 0.2726], ["C", "2i", 0.4766, 0.4206, 0.3906], ["O", "2i", 0.0311, 0.8202, 0.6582], ["O", "2i", 0.1024, 0.5458, 0.828], ["O", "2i", 0.2363, 0.0842, 0.6064], ["O", "2i", 0.2905, 0.2945, 0.3001], ["O", "2i", 0.381, 0.2631, 0.9779], ["O", "2i", 0.4227, 0.6798, 0.843], ["O", "2i", 0.4568, 0.9164, 0.2595]], "relaxed_in": "r²SCAN+rVV10", "starting_structure": "a measured one from the Crystallography Open Database", "slab": {"atoms": 250, "thickness_A": 24.7, "surface_cell": {"a": 7.17, "b": 13.05, "gamma": 80.6}}}, "ground_state": {"method": "r²SCAN+rVV10", "program": "dft", "energy_above_hull_meV_per_atom": 152, "magnetic_order": "antiferromagnetic"}, "notes_on_the_results": {"notes": ["Relaxing moves H atoms by up to 1.1 Å, so the values are of a face that has rearranged, and may no longer end as it was cut."]}, "run_times": {"this_property": ["The learned potential PET-OMat, first guess at the structure, which DFT may not use (50 atoms): 27 s on 4 vCPUs (AMD EPYC).", "The learned potential PET-OMat, screening and relaxations of candidate slabs, 6 runs: from 8 s (at most 96 atoms) to 28 min (at most 200 atoms, 14 faces) on 16 vCPUs (AMD EPYC), summing to 47 min.", "r²SCAN+rVV10 relaxation in a fixed cell, 10 runs (spin-polarised, cell with vacuum): from 1.9 min (100 atoms, 6 k-points, 10 steps) to 13 min (250 atoms, 4 k-points, 23 steps) on 16 vCPUs (AMD EPYC), summing to 63 min.", "r²SCAN+rVV10 single point, 19 runs (spin-polarised): from 26 s (50 atoms, 30 k-points) to 7.5 min (250 atoms, 12 k-points, cell with vacuum) on 16 vCPUs (AMD EPYC), summing to 40 min.", "r²SCAN+rVV10 single point with band energies, 6 runs (spin-polarised): from 19 s (50 atoms, 18 k-points, bands at 1 k-point) to 11 min (250 atoms, 12 k-points, bands at 14 k-points, cell with vacuum) on 16 vCPUs (AMD EPYC), summing to 34 min.", "HSE06 single point with band energies (50 atoms, 18 k-points, bands at 1 k-point, spin-polarised): 79 s on 16 vCPUs (AMD EPYC).", "HSE06 single point, 3 runs (spin-polarised, cell with vacuum): from 2.5 min (100 atoms, 4 k-points) to 4.0 min (150 atoms, 2 k-points) on 16 vCPUs (AMD EPYC), summing to 9.3 min.", "Together these used 52 vCPU-hours.", "These runs were for 5 cuts of its faces together."]}}